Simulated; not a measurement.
{"property": "how strain changes a point defect's energies", "host": "B2 NiAl", "formula": "NiAl", "defect": "Re on a site of Al", "symbol": "Re_Al", "method": "Plane-wave PAW DFT, in a supercell of 128 sites with 6×6×6 k-points, Methfessel–Paxton smearing of 0.2 eV and the defect's own symmetry, at 0 K and without vibrations, dispersion or spin–orbit coupling. It started on that site and was rattled and relaxed, and no other site was searched. PBEsol relaxed the atoms to 0.005 eV/Å without strain, and to 0.01 at each strain of the series. r²SCAN and RPBE each moved the atoms again, without strain. Each method has its own lattice and elastic constants, and its cutoff's middle is 390 eV in PBEsol, 570 eV in r²SCAN and 390 eV in RPBE. Each relaxed cell was searched for lower electronic states of that symmetry. A strained one starts from the unstrained structure and magnetic order, so another form may come lower under strain. Dipoles come from the stress less the perfect supercell's, averaged over the defect's own symmetry.", "known_error": "On about 4×4×4 k-points the main method (PBEsol, or RPBE in Fe, Co and Ni) missed 63 measured volumes of solutes and vacancies in elemental metals by just over 25% of their mean size on average, with every clear sign right, which narrowly fails a mark that was set beforehand. It was worst in iron and for both vacancies that were checked, whose contractions came out about twice the measured ones. No compound was checked. The series' departures from straight lines depend on the k-mesh, and are unsure.", "definitions": "Strain and stress are positive in tension. The conventional cell's a lies along x and its b in the plane of x and y, and tensors are listed as xx, yy, zz, yz, xz and xy. The elastic dipole is minus the formation energy's slope in the strain, with the atoms' chemical potentials fixed. The relaxation volume is that energy's slope in the pressure, where 1 Å³ is 6.24 meV/GPa. It's the crystal's change of volume at a fixed number of sites. An atom's listed neighbours are only its nearest, and may leave out bonds that are over about a tenth longer. Under biaxial strain the crystal is a film on the named plane with a free face, and under uniaxial stress a bar along the named direction with free sides, both by linear elasticity.", "notes": [], "host_crystal": {"space_group": "Pm-3m", "a_b_c_Å": {"PBEsol": [2.862, 2.862, 2.862], "r²SCAN": [2.864, 2.864, 2.864], "RPBE": [2.916, 2.916, 2.916]}, "volume_per_atom_Å3": {"PBEsol": 11.72, "r²SCAN": 11.74, "RPBE": 12.4}, "bulk_modulus_GPa": {"PBEsol": 173, "r²SCAN": 176, "RPBE": 149}, "elastic_constants_in_PBEsol_GPa": {"C11": 225, "C12": 147, "C44": 128}}, "structure_in_PBEsol": {"point_group_within_0.04_Å": "m-3m", "in_words": "One Re has 8 Ni at 2.50 Å, and lies on a site of Al, which in the perfect crystal has 8 neighbours at a mean 2.48 Å.", "nearest_atoms_Å": ["Re 0.00 0.00 0.00", "Ni -1.45 -1.45 -1.45", "Ni -1.45 -1.45 1.45", "Ni 1.45 -1.45 -1.45", "Ni 1.45 -1.45 1.45", "Ni -1.45 1.45 -1.45", "Ni 1.45 1.45 -1.45", "Ni -1.45 1.45 1.45", "Ni 1.45 1.45 1.45"]}, "change_in_the_cell's_moment_μB": {"PBEsol": 0.0, "r²SCAN": 1.9, "RPBE": 1.2}, "guest's_moment_μB": {"PBEsol": 0.0, "r²SCAN": 0.9, "RPBE": 0.6}, "Bader_charges_and_volumes_in_PBEsol": "Re -0.54 e and 17.3 Å³; the perfect host's Al +1.74 e and 6.2 Å³; the perfect host's Ni -1.74 e and 17.2 Å³", "elastic_dipole_eV": {"PBEsol": [3.3, 3.3, 3.3, 0.0, 0.0, 0.0], "r²SCAN": [3.9, 3.9, 3.9, 0.0, 0.0, 0.0], "RPBE": [2.8, 2.8, 2.8, 0.0, 0.0, 0.0]}, "relaxation_volume_Å3": {"PBEsol": 3.0, "r²SCAN": 3.6, "RPBE": 3.0}, "slopes_of_the_formation_energy": {"meV_per_%_of_biaxial_strain": {"(0 0 1)": {"PBEsol": -23, "r²SCAN": -28, "RPBE": -19}}, "meV_per_%_of_strain_under_uniaxial_stress": {"[1 0 0]": {"PBEsol": -7, "r²SCAN": -9, "RPBE": -6}}}, "agreement_of_the_methods": "Each of the defect's volumes and slopes has 3 methods. Of the 3 that aren't close to zero, they agree on every sign, and their range is a median 31% of the largest size.", "series_in_PBEsol": {"hydrostatic_pressure": {"volume_change_%": [-1.5, 0.0, 1.5], "pressure_GPa": [2.68, 0.0, -2.5], "defect": {"change_in_formation_energy_meV": [52, 0, -46], "mean_distance_from_Re_to_its_8_nearest_Ni_Å": [2.495, 2.505, 2.515]}}, "biaxial_strain_on_(0 0 1)": {"strain_%": [-2.0, -1.0, 0.0, 1.0, 2.0], "stress_GPa": [-3.42, -1.75, 0.0, 1.86, 3.87], "volume_change_per_unit_strain": 0.69, "defect": {"change_in_formation_energy_meV": [7, 14, 0, -31, -79], "mean_distance_from_Re_to_its_8_nearest_Ni_Å": [2.503, 2.503, 2.505, 2.509, 2.518]}}, "uniaxial_stress_along_[1 0 0]": {"strain_%": [-1.0, 0.0, 1.0], "stress_GPa": [-1.16, 0.0, 1.02], "volume_change_per_unit_strain": 0.21, "defect": {"change_in_formation_energy_meV": [4, 0, -10], "mean_distance_from_Re_to_its_8_nearest_Ni_Å": [2.505, 2.505, 2.506]}}}, "run_times": ["PBEsol relaxation, in the DFT code (128 atoms): 44 s on 32 vCPUs (Intel Xeon).", "PBEsol relaxation and search for lower states of the perfect supercell, in the DFT code (128 atoms): 56 s on 32 vCPUs (AMD EPYC).", "PBEsol relaxation and search for lower states, in the DFT code (128 atoms): 270 s on 32 vCPUs (AMD EPYC 9755).", "PBEsol relaxations and searches for lower states under strain of the perfect supercell, in the DFT code, 3 runs (128 atoms): 116 to 393 s each on 32 vCPUs (AMD EPYC).", "PBEsol relaxations and searches for lower states under strain, in the DFT code, 3 runs (128 atoms): 437 to 2,010 s each on 32 vCPUs (AMD EPYC 9755, Intel Xeon).", "r²SCAN relaxation and search for lower states of the perfect supercell, in the DFT code (128 atoms): 123 s on 32 vCPUs (AMD EPYC).", "r²SCAN relaxation and search for lower states, in the DFT code (128 atoms): 551 s on 32 vCPUs (Intel Xeon).", "RPBE relaxation and search for lower states of the perfect supercell, in the DFT code (128 atoms): 76 s on 32 vCPUs (AMD EPYC).", "RPBE relaxation and search for lower states, in the DFT code (128 atoms): 206 s on 32 vCPUs (AMD EPYC)."]}